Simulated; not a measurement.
{"formula": "Np2PuS6", "space_group": "Immm", "property": "magnetic ordering temperature, exchange couplings and magnons", "method": {"name": "r²SCAN fit to collinear orders' energies, with a classical Monte Carlo", "program": "The DFT code and UppASD 6.0.2", "known_error": "Our tests had too few crystals with such spins to give its error."}, "notes": ["The couplings are from the energies of collinear orders, with the relaxed crystal held. 29 runs were made, in cells of up to 18 atoms. The k-meshes have 50 to 120 points.", "The Curie–Weiss temperature is much rougher than an ordering temperature, and can have the wrong sign where couplings compete.", "The remaining notes are on the crystal's structure and ground state.", "A partly filled 5f shell has several states in r²SCAN, and a calculation can end in one that is up to 0.1 eV per atom above the lowest, with another gap and another ranking of the magnetic orders.", "The ground state's moments on neptunium and plutonium are the spins alone, without the orbital moments that spin–orbit coupling brings. The real moments on neptunium and plutonium, and their order, may be quite different, or they may vanish.", "r²SCAN puts the filled 5f levels of neptunium and plutonium too high and the empty ones too low, so the real gap may be much wider than r²SCAN's.", "The ground state's two gaps alone don't show whether spin–orbit coupling has inverted the bands.", "With spin–orbit coupling a gap in r²SCAN is usually too narrow, unless the bands are inverted, so it needn't be nearer the real one than the gap without.", "r²SCAN can choose the wrong magnetic order, or give one to a crystal that really has none."], "caution": "Some of these results are doubtful; see the notes after them.", "values": {"curie_temperature_K": null}, "structure": {"cell": {"a": 4.545, "b": 6.535, "c": 13.806}, "sites": [["Np", "4i", 0, 0, 0.3334], ["Pu", "2a", 0, 0, 0], ["S", "4h", 0, 0.2454, 0.5], ["S", "8l", 0, 0.2486, 0.1664]], "relaxed_in": "r²SCAN", "starting_structure": "a calculated one from the Alexandria database"}, "ground_state": {"method": "r²SCAN", "program": "dft", "energy_above_hull_meV_per_atom": 26, "magnetic_order": "ferromagnetic"}, "notes_on_the_results": {"notes": ["The fit is too poor for any of the figures below to be given as a value. Such a misfit comes from couplings of more than two spins, from orbitals that are filled differently in different orders, or from longer couplings than could be fitted.", "They are fitted to E = −Σ J e·e over pairs of unit vectors, so a positive J favours parallel spins. There are 7 couplings, out to 6.5 Å, which take in those of longer bonds. Of the couplings, 2 are too small to tell from none, and taken as none. The fit has no separate term for one bond within that reach, at 6.47 Å, so its coupling is either missing or taken in by others. The model lacks a coupling between spins two steps apart along a row of neighbours, at 9.1 Å, which no order in a merely doubled cell can show. The fit misses the energies by 3.6 meV per spin, where those energies span 33 meV per spin. The spins are Np 3.0 and Pu 4.0 μB, by the orders' net moments. Spin–orbit coupling is left out, and the functional describes the f moments of Np and Pu badly, so what follows may be far from the truth.", "The chief couplings in meV, each with the first atom's number of such neighbours: Np–Pu +5.39 (1 at 4.60 Å), +2.70 (4 at 4.60 Å); Np–Np +4.83 (1 at 4.60 Å), +1.70 (4 at 4.60 Å), −2.96 (2 at 6.47 Å).", "All of one atom's couplings add up to: Np +21.9, Pu +32.4 meV.", "In the model this order is stable against every small turn, so no spiral, canting or other order lies lower.", "In a classical Monte Carlo (UppASD) it orders at 67 K, against 100 K in mean field. The Curie–Weiss temperature is +100 K for these classical spins.", "Magnons, by UppASD's linear spin-wave theory without anisotropy: their band is 27 meV wide, and the stiffness D of ħω = Dq² is 27 meV Å², the geometric mean of three principal values that run from 4.9 to 65. That is an exchange stiffness A of 0.52 pJ/m.", "With the same couplings, quantum spins that all had one S would have mean-field and Curie–Weiss temperatures (S + 1)/S times as large as these classical ones. But the model's moments differ in size, and if the real spins do too, no such factor holds.", "The remaining notes are on the crystal's structure and ground state.", "The gap depends on the magnetic order: on the k-points of the final runs in r²SCAN, an order with opposed spins at +1.3 meV per Np or Pu atom has a gap about 0.6 eV wider than the given order's."]}, "run_times": {"this_property": ["r²SCAN single point, 26 runs (18 atoms, spin-polarised): from 14 s to 4.8 min (both of those: 60 k-points) on 16 vCPUs, summing to 41 min.", "r²SCAN single point, 3 runs (9 atoms, 120 k-points, spin-polarised): 84 s to 2.4 min each on 4 vCPUs (Intel Xeon), summing to 5.3 min.", "UppASD, classical Heisenberg Monte Carlo temperature scan with the model's ground state and spin waves (3 spins and 17 couplings per cell, supercells of some thousands of spins): 22 s on 16 vCPUs (AMD EPYC).", "Together these used 11 vCPU-hours."]}}